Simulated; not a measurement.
{"subject": "A step of wet etching: the Si–O bond of SiF₃–OSi(OH)₃, attacked in water by NH₃, with 3 further water molecules", "context": "The cluster is a free molecule that stands for one site of SiO₂, with no lattice to hold it. The etchant is met in ammonia and the SC-1 clean. Clusters and etchants are crossed systematically, so this needn't be a workable etch, and one step's rate isn't a film's etch rate.", "cluster_smiles": "O[Si](O)(O)[O:2][Si:1](F)(F)F", "etchant_smiles": "[NH3:3]", "numbered_atoms": "1 is the centre, 2 leaves it, and 3 or an atom like it attacks. Protons on N, O, S and halogens are free to move, so the names are of the starting forms.", "total_charge": 0, "method": {"search": "A learned potential (OrbMol-v2), with a correction for the solvent that we fitted to DFT, searched at random for the complexes, intermediates and saddles, with protons passing directly or by way of the other molecules. It kept only paths on which the named etchant breaks the named bond, though a water may bind the centre too, and which leave the cluster's other bonds whole. So an attack by another of the molecules, on another bond or on a capping group may be faster. Most of that search ran on a quicker network that we taught to copy the potential, which then refined the lowest. All structures are closed shells, so no path by way of radicals, or of the solid's own electrons and holes, was searched.", "structures_and_vibrations": "B3LYP-D4 in PySCF, in a C-PCM continuum of water with SMD's radii (but at least 2 Å for metals), then converged the lowest candidates, followed each saddle downhill to both its ends by relaxations in short steps, and gave the vibrations, by differences of its forces. Its basis is def2-SVP on H to F, and def2-TZVP on heavier atoms without the main groups' f functions, with diffuse functions on N, chalcogens and halogens. Every structure, vibration and energy here is from DFT or beyond. ", "energies": "Final energies are single points by PySCF, in the def2-TZVPD basis with density fitting, in SMD's continuum of water at 25 °C, with SMD18's radii for Br and I and at least 2 Å for each metal. Elements past Kr have def2's scalar-relativistic core potentials, and there is no other relativity, no spin–orbit coupling and no counterpoise correction. The second continuum is C-PCM, with 1.2 times the van der Waals radii (1.32 Å for H, and at least 2.4 Å for metals) and no surface tensions. The values in a vacuum are on the same structures. There most ions with two or more negative charges don't bind their last electrons, which only the basis holds in. CCSD(T) is a composite estimate of its basis limit in a vacuum, with ωB97M-V's solvation energy added: Hartree–Fock in quadruple zeta, MP2's correlation extrapolated from triple and quadruple zeta (both by PySCF), and Psi4's DLPNO-CCSD(T) less its local MP2 in triple zeta, with its normal cut-offs, but for a tight one on pairs and looser ones on triples. The bases are jun-cc-pV(n+d)Z for H, B to F and Al to Cl, cc-pwCVnZ for the d block, and aug-cc-pwCVnZ less its highest diffuse shell for the heavier p block, with core potentials from Cu on. The d block's outer cores and the heavier p block's d shells are correlated, and other cores are frozen. On 14 small reactions of ours, the local approximation was 0.014 eV (0.6% of their mean size) from canonical CCSD(T) on average, and at most 0.04 eV (3%), and bound every complex a little too weakly.", "charges_and_bond_orders": "Charges, Wiberg's bond orders (both in intrinsic atomic orbitals) and frontier levels are ωB97M-V's in SMD. Atoms are numbered by their lines in that point's own structure, and angles are in degrees.", "free_energies": "A free energy adds to each method's energy the zero-point and thermal terms of a rigid rotor and harmonic oscillator, with Grimme's free-rotor entropy for soft modes, at 1 mol/L. Each state is the lowest arrangement that was found for it, with no symmetry number or entropy of conformers, so values are for one bond. Changes of conformer and of hydrogen bonds, the moves of protons away from an intermediate's centre or within the reactants' and products' complexes, and a metal's uptake of water are all taken to be fast.", "barriers_and_rates": "The barrier is the largest rise in free energy along the path, from the separate reactants, their complex, or any intermediate that is reached before that rise's top. B3LYP-D4, with estimated thermal terms, judges which minima off the path are so reached. But where such a minimum seemed deep enough to raise the barrier, and its way in lay within about 30 kJ/mol of that top, ωB97M-V at 25 °C settles it for all methods. Every method's barrier is along the path that is lowest by ωB97M-V, which needn't be its own lowest. Rates are Eyring's, with no tunnelling or recrossing. The continuum is that of pure water at 25 °C at every temperature, which is a rough stand-in for a hot or concentrated bath, and its own entropy is counted in the energy. Bringing molecules together costs a gas's entropy here, so a barrier from the separate reactants probably grows too fast with temperature, by roughly 15 kJ/mol in 100 K, and these rates give no reliable activation energy."}, "known_errors": "These calculations missed their check against measurements, in every method. On 31 measured rates of molecules in water, ωB97M-V's barriers are 13 kJ/mol (17%) off on average, which is over a hundredfold in rate. It orders 49 of 53 clearly different pairs of molecules' rates rightly, but its differences are about as far off as the measured ones are large. Against 19 etch rates of Si, Ge and their compounds, each taken as one site's barrier, it's 27 kJ/mol (30%) off, and orders only 16 of 21 clear pairs rightly, so it doesn't predict selectivities. Its 22 activation energies are 30 kJ/mol (51%) too low on average. No molecule tested an oxidation, fluoride's attack on Si, or any bond of Si or Ge but Si–O, and nothing tested HfO₂, ZrO₂, a low-k film or any III–V compound but AlN. For Si–O bonds, ωB97M-V's barriers are 13 kJ/mol (19%) too high on average for four methylsiloxanes with H₃O⁺ and OH⁻, but 30 (30%) too low against six etch rates of silica. In our own tests, three new searches in place of the one, with an earlier and less thorough way of following them up, moved 102 barriers by 4 kJ/mol (6%) on average, 13 of them by over 10, and by at most 26. Converging and vibrating the structures again in a triple-zeta basis on every atom moved 21 smaller cases' barriers by 1.2 kJ/mol (1.4%) on average, and by at most 4. The forces leave out the grid's response. Adding it, on a finer grid, moved 34 structures' free energies by 0.3 kJ/mol on average (0.4% of a typical barrier), and by at most 3.", "separate_reactants": {"about": "The zero of every level is the cluster alone at 1 mol/L, and the etchant together with its waters at 1 mol/L, each in the continuum.", "cluster": {"centre": "Si6", "centre's_charge": 2.16, "centre's_neighbours": [{"atoms": "Si6–O5", "group": "O(Si), which leaves", "length_ang": 1.58, "bond_order": 0.79, "charge": -1.03, "hydrogen_bonds_accepted": 0}, {"atoms": "Si6–F7", "group": "F", "length_ang": 1.584, "bond_order": 0.66, "charge": -0.57, "hydrogen_bonds_accepted": 0, "angle_from_the_leaving_atom": 112}, {"atoms": "Si6–F8", "group": "F", "length_ang": 1.582, "bond_order": 0.67, "charge": -0.57, "hydrogen_bonds_accepted": 0, "angle_from_the_leaving_atom": 111}, {"atoms": "Si6–F9", "group": "F", "length_ang": 1.584, "bond_order": 0.66, "charge": -0.57, "hydrogen_bonds_accepted": 0, "angle_from_the_leaving_atom": 112}], "highest_filled_eV": -11.769, "lowest_empty_eV": 0.443, "imaginary_modes_counted_as_real_per_cm": ["36i"]}, "etchant_with_its_waters": {"molecules": "NH₃ + 3 H₂O", "highest_filled_eV": -10.594, "imaginary_modes_counted_as_real_per_cm": ["14i"]}}, "mechanism": "associative: the centre takes a new group, and the bond breaks afterwards", "lowest_path_found": [{"point": "the reactants' complex", "molecules": "Si₂H₂O₄F₃⁻ + NH₄⁺ + 3 H₂O", "free_energy_at_25_C_kJ_per_mol": {"ωB97M-V": 14.6, "PBE0-D3(BJ)": 7.8, "r²SCAN-D4": 2.6, "LC-ωPBE-D3(BJ)": 14.2, "ωB97M-V in C-PCM": 17.1}, "energy_without_thermal_terms_by_ωB97M-V_kJ_per_mol": -59.9, "centre": "Si6", "centre's_charge": 2.13, "centre's_neighbours": [{"atoms": "Si6–O5", "group": "O(Si), which leaves", "length_ang": 1.568, "bond_order": 0.83, "charge": -1.03, "hydrogen_bonds_accepted": 0}, {"atoms": "Si6–F7", "group": "F", "length_ang": 1.587, "bond_order": 0.66, "charge": -0.57, "hydrogen_bonds_accepted": 0, "angle_from_the_leaving_atom": 112}, {"atoms": "Si6–F8", "group": "F", "length_ang": 1.59, "bond_order": 0.65, "charge": -0.57, "hydrogen_bonds_accepted": 0, "angle_from_the_leaving_atom": 112}, {"atoms": "Si6–F9", "group": "F", "length_ang": 1.588, "bond_order": 0.65, "charge": -0.57, "hydrogen_bonds_accepted": 0, "angle_from_the_leaving_atom": 114}]}, {"point": "saddle 1", "what": "Between the two ends of its descents, Si6–N10 forms.", "unstable_mode_per_cm": "139i", "that_mode_mostly_changes": ["Si6–N10"], "free_energy_at_25_C_kJ_per_mol": {"ωB97M-V": 24.5, "PBE0-D3(BJ)": 27.6, "r²SCAN-D4": 23.0, "LC-ωPBE-D3(BJ)": 30.0, "ωB97M-V in C-PCM": 28.3}, "energy_without_thermal_terms_by_ωB97M-V_kJ_per_mol": -43.1, "centre": "Si6", "centre's_charge": 2.12, "centre's_neighbours": [{"atoms": "Si6–O5", "group": "O(Si), which leaves", "length_ang": 1.578, "bond_order": 0.8, "charge": -1.02, "hydrogen_bonds_accepted": 0}, {"atoms": "Si6–F7", "group": "F", "length_ang": 1.585, "bond_order": 0.66, "charge": -0.56, "hydrogen_bonds_accepted": 0, "angle_from_the_leaving_atom": 117}, {"atoms": "Si6–F8", "group": "F", "length_ang": 1.585, "bond_order": 0.66, "charge": -0.56, "hydrogen_bonds_accepted": 0, "angle_from_the_leaving_atom": 115}, {"atoms": "Si6–F9", "group": "F", "length_ang": 1.601, "bond_order": 0.64, "charge": -0.57, "hydrogen_bonds_accepted": 0, "angle_from_the_leaving_atom": 107}, {"atoms": "Si6–N10", "group": "NH₃", "length_ang": 3.003, "bond_order": 0.07, "charge": -0.86, "hydrogen_bonds_accepted": 0, "angle_from_the_leaving_atom": 81}]}, {"point": "intermediate 1", "what": "an adduct", "molecules": "Si₂H₆NO₄F₃ + 3 H₂O", "free_energy_at_25_C_kJ_per_mol": {"ωB97M-V": -15.4, "PBE0-D3(BJ)": -16.2, "r²SCAN-D4": -17.4, "LC-ωPBE-D3(BJ)": -17.1, "ωB97M-V in C-PCM": -11.1}, "energy_without_thermal_terms_by_ωB97M-V_kJ_per_mol": -97.4, "centre": "Si6", "centre's_charge": 2.02, "centre's_neighbours": [{"atoms": "Si6–O5", "group": "O(Si), which leaves", "length_ang": 1.636, "bond_order": 0.7, "charge": -1.03, "hydrogen_bonds_accepted": 0}, {"atoms": "Si6–F7", "group": "F", "length_ang": 1.675, "bond_order": 0.55, "charge": -0.62, "hydrogen_bonds_accepted": 0, "angle_from_the_leaving_atom": 95}, {"atoms": "Si6–F8", "group": "F", "length_ang": 1.638, "bond_order": 0.59, "charge": -0.59, "hydrogen_bonds_accepted": 0, "angle_from_the_leaving_atom": 120}, {"atoms": "Si6–F9", "group": "F", "length_ang": 1.631, "bond_order": 0.6, "charge": -0.6, "hydrogen_bonds_accepted": 0, "angle_from_the_leaving_atom": 121}, {"atoms": "Si6–N10", "group": "NH₃", "length_ang": 1.925, "bond_order": 0.46, "charge": -0.78, "hydrogen_bonds_accepted": 0, "angle_from_the_leaving_atom": 89}]}, {"point": "saddle 2", "what": "Between the two ends of its descents, Si6–O13 forms.", "unstable_mode_per_cm": "86i", "that_mode_mostly_changes": ["Si6–O13"], "free_energy_at_25_C_kJ_per_mol": {"ωB97M-V": 9.3, "PBE0-D3(BJ)": 13.5, "r²SCAN-D4": 9.4, "LC-ωPBE-D3(BJ)": 10.4, "ωB97M-V in C-PCM": 9.6}, "energy_without_thermal_terms_by_ωB97M-V_kJ_per_mol": -77.4, "centre": "Si6", "centre's_charge": 2.0, "centre's_neighbours": [{"atoms": "Si6–O5", "group": "O(Si), which leaves", "length_ang": 1.669, "bond_order": 0.65, "charge": -1.03, "hydrogen_bonds_accepted": 0}, {"atoms": "Si6–F7", "group": "F", "length_ang": 1.632, "bond_order": 0.58, "charge": -0.61, "hydrogen_bonds_accepted": 0, "angle_from_the_leaving_atom": 106}, {"atoms": "Si6–F8", "group": "F", "length_ang": 1.669, "bond_order": 0.56, "charge": -0.61, "hydrogen_bonds_accepted": 0, "angle_from_the_leaving_atom": 93}, {"atoms": "Si6–F9", "group": "F", "length_ang": 1.652, "bond_order": 0.57, "charge": -0.61, "hydrogen_bonds_accepted": 0, "angle_from_the_leaving_atom": 151}, {"atoms": "Si6–N10", "group": "NH₃", "length_ang": 1.917, "bond_order": 0.47, "charge": -0.78, "hydrogen_bonds_accepted": 0, "angle_from_the_leaving_atom": 87}, {"atoms": "Si6–O13", "group": "OH₂", "length_ang": 2.709, "bond_order": 0.09, "charge": -0.74, "hydrogen_bonds_accepted": 1, "angle_from_the_leaving_atom": 77}]}, {"point": "intermediate 2", "what": "an adduct", "molecules": "Si₂H₈NO₅F₃ + 2 H₂O", "free_energy_at_25_C_kJ_per_mol": {"ωB97M-V": -15.1, "PBE0-D3(BJ)": -8.4, "r²SCAN-D4": -15.6, "LC-ωPBE-D3(BJ)": -16.3, "ωB97M-V in C-PCM": -9.4}, "energy_without_thermal_terms_by_ωB97M-V_kJ_per_mol": -106.8, "centre": "Si6", "centre's_charge": 1.95, "centre's_neighbours": [{"atoms": "Si6–O5", "group": "O(Si), which leaves", "length_ang": 1.707, "bond_order": 0.6, "charge": -1.02, "hydrogen_bonds_accepted": 0}, {"atoms": "Si6–F7", "group": "F", "length_ang": 1.686, "bond_order": 0.51, "charge": -0.65, "hydrogen_bonds_accepted": 0, "angle_from_the_leaving_atom": 93}, {"atoms": "Si6–F8", "group": "F", "length_ang": 1.688, "bond_order": 0.51, "charge": -0.65, "hydrogen_bonds_accepted": 0, "angle_from_the_leaving_atom": 94}, {"atoms": "Si6–F9", "group": "F", "length_ang": 1.681, "bond_order": 0.53, "charge": -0.64, "hydrogen_bonds_accepted": 0, "angle_from_the_leaving_atom": 94}, {"atoms": "Si6–N10", "group": "NH₃", "length_ang": 1.958, "bond_order": 0.44, "charge": -0.76, "hydrogen_bonds_accepted": 0, "angle_from_the_leaving_atom": 179}, {"atoms": "Si6–O11", "group": "OH₂", "length_ang": 1.894, "bond_order": 0.4, "charge": -0.71, "hydrogen_bonds_accepted": 0, "angle_from_the_leaving_atom": 93}]}, {"point": "saddle 3", "what": "Between the two ends of its descents, H22 moves from O12 to O11 and H25 moves from O13 to O12.", "unstable_mode_per_cm": "482i", "that_mode_mostly_changes": ["O12–H22", "O11–H22"], "free_energy_at_25_C_kJ_per_mol": {"ωB97M-V": 8.9, "PBE0-D3(BJ)": 9.9, "r²SCAN-D4": -2.2, "LC-ωPBE-D3(BJ)": 4.9, "ωB97M-V in C-PCM": 19.0}, "energy_without_thermal_terms_by_ωB97M-V_kJ_per_mol": -75.9, "note": "By ωB97M-V, with the thermal terms, it lies under a neighbouring minimum, and so is no barrier from that side.", "centre": "Si6", "centre's_charge": 1.92, "centre's_neighbours": [{"atoms": "Si6–O5", "group": "O(Si), which leaves", "length_ang": 1.729, "bond_order": 0.58, "charge": -1.03, "hydrogen_bonds_accepted": 0}, {"atoms": "Si6–F7", "group": "F", "length_ang": 1.735, "bond_order": 0.46, "charge": -0.61, "hydrogen_bonds_accepted": 1, "angle_from_the_leaving_atom": 93}, {"atoms": "Si6–F8", "group": "F", "length_ang": 1.698, "bond_order": 0.5, "charge": -0.65, "hydrogen_bonds_accepted": 0, "angle_from_the_leaving_atom": 94}, {"atoms": "Si6–F9", "group": "F", "length_ang": 1.727, "bond_order": 0.48, "charge": -0.63, "hydrogen_bonds_accepted": 1, "angle_from_the_leaving_atom": 92}, {"atoms": "Si6–N10", "group": "NH₃", "length_ang": 1.967, "bond_order": 0.43, "charge": -0.76, "hydrogen_bonds_accepted": 0, "angle_from_the_leaving_atom": 177}, {"atoms": "Si6–O13", "group": "OH", "length_ang": 1.759, "bond_order": 0.55, "charge": -0.88, "hydrogen_bonds_accepted": 1, "angle_from_the_leaving_atom": 93}], "other_changing_bonds": [{"atoms": "O11–H22", "length_ang": 1.168, "bond_order": 0.46}, {"atoms": "O12–H22", "length_ang": 1.26, "bond_order": 0.38}, {"atoms": "O12–H25", "length_ang": 1.029, "bond_order": 0.66}, {"atoms": "O13–H25", "length_ang": 1.546, "bond_order": 0.18}]}, {"point": "intermediate 3", "what": "an adduct", "molecules": "Si₂H₇NO₅F₃⁻ + H₃O⁺ + H₂O", "free_energy_at_25_C_kJ_per_mol": {"ωB97M-V": 15.3, "PBE0-D3(BJ)": 17.9, "r²SCAN-D4": 6.9, "LC-ωPBE-D3(BJ)": 12.7, "ωB97M-V in C-PCM": 25.8}, "energy_without_thermal_terms_by_ωB97M-V_kJ_per_mol": -76.8, "centre": "Si6", "centre's_charge": 1.92, "centre's_neighbours": [{"atoms": "Si6–O5", "group": "O(Si), which leaves", "length_ang": 1.73, "bond_order": 0.58, "charge": -1.03, "hydrogen_bonds_accepted": 0}, {"atoms": "Si6–F7", "group": "F", "length_ang": 1.746, "bond_order": 0.45, "charge": -0.61, "hydrogen_bonds_accepted": 1, "angle_from_the_leaving_atom": 93}, {"atoms": "Si6–F8", "group": "F", "length_ang": 1.697, "bond_order": 0.51, "charge": -0.65, "hydrogen_bonds_accepted": 0, "angle_from_the_leaving_atom": 94}, {"atoms": "Si6–F9", "group": "F", "length_ang": 1.728, "bond_order": 0.48, "charge": -0.63, "hydrogen_bonds_accepted": 1, "angle_from_the_leaving_atom": 92}, {"atoms": "Si6–N10", "group": "NH₃", "length_ang": 1.966, "bond_order": 0.43, "charge": -0.76, "hydrogen_bonds_accepted": 0, "angle_from_the_leaving_atom": 177}, {"atoms": "Si6–O13", "group": "OH", "length_ang": 1.75, "bond_order": 0.56, "charge": -0.89, "hydrogen_bonds_accepted": 1, "angle_from_the_leaving_atom": 94}]}, {"point": "saddle 4", "what": "Between the two ends of its descents, H22 moves from O11 to O5.", "unstable_mode_per_cm": "580i", "that_mode_mostly_changes": ["O11–H22", "O5–H22"], "free_energy_at_25_C_kJ_per_mol": {"ωB97M-V": 6.3, "PBE0-D3(BJ)": 9.6, "r²SCAN-D4": -2.8, "LC-ωPBE-D3(BJ)": 1.6, "ωB97M-V in C-PCM": 12.8}, "energy_without_thermal_terms_by_ωB97M-V_kJ_per_mol": -76.4, "note": "By ωB97M-V, with the thermal terms, it lies under a neighbouring minimum, and so is no barrier from that side.", "centre": "Si6", "centre's_charge": 1.93, "centre's_neighbours": [{"atoms": "Si6–O5", "group": "OH(Si), which leaves", "length_ang": 1.854, "bond_order": 0.43, "charge": -0.92, "hydrogen_bonds_accepted": 0}, {"atoms": "Si6–F7", "group": "F", "length_ang": 1.682, "bond_order": 0.53, "charge": -0.64, "hydrogen_bonds_accepted": 0, "angle_from_the_leaving_atom": 177}, {"atoms": "Si6–F8", "group": "F", "length_ang": 1.711, "bond_order": 0.48, "charge": -0.63, "hydrogen_bonds_accepted": 0, "angle_from_the_leaving_atom": 87}, {"atoms": "Si6–F9", "group": "F", "length_ang": 1.685, "bond_order": 0.51, "charge": -0.64, "hydrogen_bonds_accepted": 0, "angle_from_the_leaving_atom": 88}, {"atoms": "Si6–N10", "group": "NH₃", "length_ang": 1.943, "bond_order": 0.45, "charge": -0.76, "hydrogen_bonds_accepted": 0, "angle_from_the_leaving_atom": 88}, {"atoms": "Si6–O13", "group": "OH", "length_ang": 1.747, "bond_order": 0.58, "charge": -0.86, "hydrogen_bonds_accepted": 2, "angle_from_the_leaving_atom": 88}], "other_changing_bonds": [{"atoms": "O5–H22", "length_ang": 1.201, "bond_order": 0.41}, {"atoms": "O11–H22", "length_ang": 1.22, "bond_order": 0.41}], "other_imaginary_modes_counted_as_real_per_cm": ["43i"]}, {"point": "intermediate 4", "what": "an adduct", "molecules": "Si₂H₈NO₅F₃ + 2 H₂O", "free_energy_at_25_C_kJ_per_mol": {"ωB97M-V": 5.0, "PBE0-D3(BJ)": 10.5, "r²SCAN-D4": 1.5, "LC-ωPBE-D3(BJ)": 1.8, "ωB97M-V in C-PCM": 11.9}, "energy_without_thermal_terms_by_ωB97M-V_kJ_per_mol": -79.2, "centre": "Si6", "centre's_charge": 1.95, "centre's_neighbours": [{"atoms": "Si6–O5", "group": "OH(Si), which leaves", "length_ang": 1.947, "bond_order": 0.35, "charge": -0.86, "hydrogen_bonds_accepted": 0}, {"atoms": "Si6–F7", "group": "F", "length_ang": 1.676, "bond_order": 0.53, "charge": -0.64, "hydrogen_bonds_accepted": 0, "angle_from_the_leaving_atom": 172}, {"atoms": "Si6–F8", "group": "F", "length_ang": 1.686, "bond_order": 0.5, "charge": -0.62, "hydrogen_bonds_accepted": 0, "angle_from_the_leaving_atom": 85}, {"atoms": "Si6–F9", "group": "F", "length_ang": 1.684, "bond_order": 0.52, "charge": -0.64, "hydrogen_bonds_accepted": 0, "angle_from_the_leaving_atom": 86}, {"atoms": "Si6–N10", "group": "NH₃", "length_ang": 1.946, "bond_order": 0.46, "charge": -0.76, "hydrogen_bonds_accepted": 0, "angle_from_the_leaving_atom": 85}, {"atoms": "Si6–O13", "group": "OH", "length_ang": 1.714, "bond_order": 0.62, "charge": -0.88, "hydrogen_bonds_accepted": 1, "angle_from_the_leaving_atom": 91}]}, {"point": "saddle 5", "what": "Between the two ends of its descents, Si6–O5 breaks.", "unstable_mode_per_cm": "59i", "that_mode_mostly_changes": ["O5–Si6"], "free_energy_at_25_C_kJ_per_mol": {"ωB97M-V": 15.7, "PBE0-D3(BJ)": 21.6, "r²SCAN-D4": 14.9, "LC-ωPBE-D3(BJ)": 17.3, "ωB97M-V in C-PCM": 22.8}, "energy_without_thermal_terms_by_ωB97M-V_kJ_per_mol": -71.5, "centre": "Si6", "centre's_charge": 1.99, "centre's_neighbours": [{"atoms": "Si6–O5", "group": "OH(Si), which leaves", "length_ang": 2.592, "bond_order": 0.11, "charge": -0.9, "hydrogen_bonds_accepted": 0}, {"atoms": "Si6–F7", "group": "F", "length_ang": 1.633, "bond_order": 0.58, "charge": -0.61, "hydrogen_bonds_accepted": 0, "angle_from_the_leaving_atom": 171}, {"atoms": "Si6–F8", "group": "F", "length_ang": 1.651, "bond_order": 0.57, "charge": -0.61, "hydrogen_bonds_accepted": 0, "angle_from_the_leaving_atom": 74}, {"atoms": "Si6–F9", "group": "F", "length_ang": 1.679, "bond_order": 0.55, "charge": -0.6, "hydrogen_bonds_accepted": 1, "angle_from_the_leaving_atom": 88}, {"atoms": "Si6–N10", "group": "NH₃", "length_ang": 1.906, "bond_order": 0.47, "charge": -0.77, "hydrogen_bonds_accepted": 0, "angle_from_the_leaving_atom": 79}, {"atoms": "Si6–O13", "group": "OH", "length_ang": 1.685, "bond_order": 0.67, "charge": -0.89, "hydrogen_bonds_accepted": 1, "angle_from_the_leaving_atom": 81}]}, {"point": "the products' complex", "molecules": "SiH₄NOF₃ + SiH₄O₄ + 2 H₂O", "free_energy_at_25_C_kJ_per_mol": {"ωB97M-V": -0.6, "PBE0-D3(BJ)": -1.0, "r²SCAN-D4": -3.1, "LC-ωPBE-D3(BJ)": -2.6, "ωB97M-V in C-PCM": 4.7}, "energy_without_thermal_terms_by_ωB97M-V_kJ_per_mol": -82.1, "centre": "Si6", "centre's_charge": 2.02, "centre's_neighbours": [{"atoms": "Si6–O5", "group": "OH(Si), which leaves", "length_ang": 4.008, "bond_order": 0, "charge": -0.94, "hydrogen_bonds_accepted": 0}, {"atoms": "Si6–F7", "group": "F", "length_ang": 1.632, "bond_order": 0.59, "charge": -0.6, "hydrogen_bonds_accepted": 0}, {"atoms": "Si6–F8", "group": "F", "length_ang": 1.633, "bond_order": 0.59, "charge": -0.6, "hydrogen_bonds_accepted": 0}, {"atoms": "Si6–F9", "group": "F", "length_ang": 1.673, "bond_order": 0.55, "charge": -0.63, "hydrogen_bonds_accepted": 0}, {"atoms": "Si6–N10", "group": "NH₃", "length_ang": 1.934, "bond_order": 0.46, "charge": -0.78, "hydrogen_bonds_accepted": 0}, {"atoms": "Si6–O13", "group": "OH", "length_ang": 1.647, "bond_order": 0.73, "charge": -0.9, "hydrogen_bonds_accepted": 1}]}], "other_minima": [{"point": "intermediate 5", "what": "an adduct", "molecules": "Si₂H₄O₅F₃⁻ + NH₄⁺ + 2 H₂O", "free_energy_at_25_C_kJ_per_mol": {"ωB97M-V": -48.3, "PBE0-D3(BJ)": -45.3, "r²SCAN-D4": -50.2, "LC-ωPBE-D3(BJ)": -48.2, "ωB97M-V in C-PCM": -42.8}, "energy_without_thermal_terms_by_ωB97M-V_kJ_per_mol": -134.2, "centre": "Si6", "centre's_charge": 2.0, "centre's_neighbours": [{"atoms": "Si6–O5", "group": "O(Si), which leaves", "length_ang": 1.657, "bond_order": 0.67, "charge": -1.03, "hydrogen_bonds_accepted": 0}, {"atoms": "Si6–F7", "group": "F", "length_ang": 1.71, "bond_order": 0.49, "charge": -0.63, "hydrogen_bonds_accepted": 1, "angle_from_the_leaving_atom": 90}, {"atoms": "Si6–F8", "group": "F", "length_ang": 1.637, "bond_order": 0.6, "charge": -0.6, "hydrogen_bonds_accepted": 0, "angle_from_the_leaving_atom": 119}, {"atoms": "Si6–F9", "group": "F", "length_ang": 1.723, "bond_order": 0.49, "charge": -0.64, "hydrogen_bonds_accepted": 0, "angle_from_the_leaving_atom": 92}, {"atoms": "Si6–O11", "group": "OH", "length_ang": 1.675, "bond_order": 0.69, "charge": -0.9, "hydrogen_bonds_accepted": 1, "angle_from_the_leaving_atom": 120}]}], "ways_into_side_wells": [{"from": "the reactants' complex", "to": "intermediate 5", "point": "saddle 6", "what": "Between the two ends of its descents, Si6–O12 forms and H16 moves from O12 to O4.", "unstable_mode_per_cm": "77i", "that_mode_mostly_changes": ["Si6–O12"], "free_energy_at_25_C_kJ_per_mol": {"ωB97M-V": 19.5, "PBE0-D3(BJ)": 15.4, "r²SCAN-D4": 7.8, "LC-ωPBE-D3(BJ)": 18.8, "ωB97M-V in C-PCM": 19.1}, "energy_without_thermal_terms_by_ωB97M-V_kJ_per_mol": -53.4, "centre": "Si6", "centre's_charge": 2.08, "centre's_neighbours": [{"atoms": "Si6–O5", "group": "O(Si), which leaves", "length_ang": 1.595, "bond_order": 0.79, "charge": -1.03, "hydrogen_bonds_accepted": 0}, {"atoms": "Si6–F7", "group": "F", "length_ang": 1.599, "bond_order": 0.64, "charge": -0.58, "hydrogen_bonds_accepted": 0, "angle_from_the_leaving_atom": 118}, {"atoms": "Si6–F8", "group": "F", "length_ang": 1.601, "bond_order": 0.64, "charge": -0.58, "hydrogen_bonds_accepted": 0, "angle_from_the_leaving_atom": 119}, {"atoms": "Si6–F9", "group": "F", "length_ang": 1.625, "bond_order": 0.6, "charge": -0.6, "hydrogen_bonds_accepted": 0, "angle_from_the_leaving_atom": 102}, {"atoms": "Si6–O12", "group": "OH₂", "length_ang": 2.328, "bond_order": 0.21, "charge": -0.76, "hydrogen_bonds_accepted": 0, "angle_from_the_leaving_atom": 85}], "other_imaginary_modes_counted_as_real_per_cm": ["15i"]}], "net_reaction": {"about": "That bond's reaction with the neutral reagent, between separate molecules in the continuum with no explicit water, each at 1 mol/L but for water, which is pure. Against eight measured equilibria, ωB97M-V's net reactions are 28 kJ/mol (109%) too favourable for the four in which HF replaces a borate's OH, and 6 (47%) off on average for the rest.", "smiles": "N + O[Si](O)(O)O[Si](F)(F)F >> N[Si](F)(F)F + O[Si](O)(O)O", "free_energy_at_25_C_kJ_per_mol": {"ωB97M-V": 30.4, "PBE0-D3(BJ)": 29.0, "r²SCAN-D4": 33.7, "LC-ωPBE-D3(BJ)": 28.1, "CCSD(T)": 34.6, "ωB97M-V in C-PCM": 38.2}, "energy_without_thermal_terms_by_ωB97M-V_kJ_per_mol": 39.9}, "other_saddles_or_held_points": {"about": "These are the structures' own B3LYP-D4 energies, with no thermal terms, above the reactants' complex. None is on the paths above.", "list": [{"between": ["the reactants' complex", "an adduct"], "is_a_saddle": true, "energy_kJ_per_mol": 4.8, "changing_bonds_ang": ["Si–O 2.22"]}, {"between": ["intermediate 2", "an adduct"], "is_a_saddle": true, "energy_kJ_per_mol": 37.3, "changing_bonds_ang": ["Si–N 3.34"]}, {"between": ["intermediate 5", "intermediate 1"], "is_a_saddle": true, "energy_kJ_per_mol": 46.4, "changing_bonds_ang": ["Si–N 2.88", "N–H 2.20"]}]}, "starts_in_the_search": 9236, "series": ["Si–OSi(OH)₃, with OH or F on the centre, in which what changes is the number of F groups on the centre", "SiF–OSi(OH)₃, with F or OSi(OH)₃ on the centre, in which what changes is the number of OSi(OH)₃ groups on the centre", "SiF₃ bound to another Si through O, in which what changes is the group that leaves", "SiF₃ bound to a glass's dopant through O, in which what changes is the group that leaves", "MF₃–OM(OH)₃, in which what changes is the element M", "MF₃–OSi(OH)₃, in which what changes is the element M", "SiF₃–OSi(OH)₃ with each etchant"], "structures_ang": {"the separate cluster": ["O -0.281 1.280 1.276", "Si -0.908 -0.029 0.536", "O -2.305 0.234 -0.246", "O -1.263 -1.268 1.523", "O 0.275 -0.456 -0.522", "Si 1.671 -0.263 -1.237", "F 1.926 1.240 -1.670", "F 1.758 -1.148 -2.545", "F 2.882 -0.685 -0.307", "H -0.795 1.749 1.951", "H -2.367 0.950 -0.896", "H -0.592 -1.604 2.136"], "the reactants' complex": ["O 1.514 0.825 -0.601", "Si 1.008 -0.416 -1.441", "O -0.502 -0.254 -2.071", "O 1.982 -0.898 -2.682", "O 0.991 -1.790 -0.486", "Si 0.327 -3.047 0.177", "F 0.622 -3.136 1.734", "F 0.890 -4.400 -0.439", "F -1.248 -3.111 -0.004", "N -0.169 2.852 -0.303", "O -2.205 0.835 -0.236", "O -1.229 -0.461 1.913", "O 1.296 0.537 2.018", "H 0.574 2.081 -0.448", "H -1.190 0.127 -1.472", "H 2.281 -0.215 -3.299", "H -1.088 2.377 -0.245", "H -0.168 3.510 -1.089", "H 0.010 3.368 0.564", "H -1.942 0.352 0.594", "H -3.167 0.745 -0.313", "H -1.673 -0.279 2.755", "H -0.307 -0.108 2.022", "H 1.941 -0.117 2.324", "H 1.452 0.623 1.029"], "saddle 1": ["O -0.569 3.038 -0.225", "Si -0.555 1.458 -0.626", "O 0.819 1.067 -1.396", "O -1.904 1.248 -1.496", "O -0.660 0.512 0.729", "Si -0.013 -0.136 2.015", "F 1.504 -0.582 1.895", "F -0.221 0.681 3.356", "F -0.783 -1.514 2.281", "N 1.788 2.254 1.764", "O -2.404 -1.251 -2.274", "O -0.868 -2.801 -0.552", "O 1.467 -1.516 -1.324", "H 0.078 3.304 0.448", "H 1.097 0.107 -1.390", "H -2.106 0.327 -1.826", "H 2.435 2.056 0.996", "H 2.245 1.912 2.613", "H 1.768 3.273 1.861", "H -1.881 -1.837 -1.677", "H -2.070 -1.436 -3.165", "H -0.890 -3.755 -0.727", "H -1.102 -2.711 0.387", "H 0.676 -2.015 -1.012", "H 2.150 -1.682 -0.656"], "intermediate 1": ["O -3.466 0.614 0.780", "Si -1.926 0.843 0.275", "O -2.096 1.497 -1.202", "O -1.170 1.806 1.356", "O -1.080 -0.551 0.122", "Si -0.388 -1.758 0.981", "F -1.308 -1.511 2.359", "F 0.988 -1.486 1.827", "F -0.938 -3.288 0.853", "N 0.744 -2.135 -0.530", "O 1.979 0.460 -1.071", "O 1.529 1.392 1.492", "O 0.048 1.345 -2.797", "H -3.607 0.375 1.708", "H -1.315 1.448 -1.821", "H 1.901 0.868 -0.176", "H 0.199 -2.408 -1.354", "H 1.414 -2.891 -0.357", "H 1.288 -1.293 -0.795", "H 0.782 1.029 -2.212", "H 2.906 0.571 -1.331", "H 2.085 2.092 1.870", "H -0.189 1.728 1.437", "H -0.065 0.646 -3.459", "H 1.684 0.608 2.045"], "saddle 2": ["O -3.480 -0.703 0.250", "Si -1.869 -0.858 0.001", "O -1.600 -1.260 -1.559", "O -1.376 -2.025 1.053", "O -0.989 0.435 0.415", "Si -0.570 1.948 -0.151", "F -1.221 3.015 0.899", "F -1.817 1.971 -1.260", "F 0.321 2.915 -1.151", "N 1.036 1.775 0.881", "O 2.467 -0.537 -0.231", "O 1.366 -2.404 1.406", "O 0.562 0.275 -1.955", "H -3.996 -0.190 -0.391", "H -0.800 -0.809 -1.930", "H -1.829 -2.882 1.042", "H 0.825 1.479 1.839", "H 1.565 2.650 0.940", "H 1.674 1.057 0.494", "H 3.395 -0.748 -0.410", "H 2.124 -1.253 0.365", "H 1.353 -0.084 -1.483", "H 0.392 -2.285 1.334", "H 0.895 0.743 -2.734", "H 1.572 -2.225 2.336"], "intermediate 2": ["O -1.394 1.115 -2.064", "Si -0.548 -0.316 -2.081", "O 1.027 -0.066 -2.430", "O -1.046 -1.242 -3.343", "O -0.835 -0.984 -0.663", "Si -0.366 -1.268 0.954", "F -1.821 -0.680 1.570", "F 1.219 -1.683 0.547", "F -0.893 -2.864 0.952", "N 0.170 -1.550 2.816", "O 0.284 0.498 1.171", "O -1.423 2.335 0.405", "O 2.429 1.087 -0.340", "H -1.361 1.673 -2.855", "H 1.586 0.355 -1.737", "H -1.983 -1.480 -3.390", "H -1.033 3.222 0.365", "H 0.867 -2.296 2.899", "H 0.579 -0.713 3.239", "H -0.627 -1.819 3.399", "H 1.127 0.710 0.686", "H -0.372 1.233 0.954", "H -1.487 2.035 -0.533", "H 2.628 2.034 -0.421", "H 3.271 0.665 -0.102"], "saddle 3": ["O 0.777 -2.669 0.037", "Si 1.285 -1.466 1.057", "O 1.216 -2.150 2.547", "O 2.842 -1.035 0.752", "O 0.290 -0.238 0.842", "Si 0.194 1.295 0.048", "F 0.092 0.577 -1.528", "F 0.299 2.175 1.497", "F 1.908 1.374 -0.149", "N 0.179 3.034 -0.872", "O -1.014 -1.797 -1.715", "O -2.791 -0.889 -0.347", "O -1.564 1.327 0.090", "H 1.220 -3.531 0.037", "H 1.629 -1.679 3.286", "H 2.891 -0.152 0.334", "H -0.659 3.576 -0.649", "H 0.202 2.928 -1.890", "H 0.987 3.608 -0.614", "H -0.382 -2.283 -1.112", "H -0.555 -0.931 -1.871", "H -1.911 -1.452 -1.051", "H -2.892 -1.376 0.488", "H -1.899 1.748 0.894", "H -2.343 0.007 -0.111"], "intermediate 3": ["O 0.780 -2.653 0.020", "Si 1.283 -1.461 1.060", "O 1.199 -2.162 2.539", "O 2.842 -1.030 0.774", "O 0.286 -0.237 0.838", "Si 0.190 1.300 0.047", "F 0.077 0.574 -1.536", "F 0.321 2.181 1.492", "F 1.903 1.361 -0.169", "N 0.184 3.032 -0.883", "O -0.972 -1.768 -1.697", "O -2.852 -0.909 -0.325", "O -1.560 1.341 0.093", "H 1.222 -3.516 0.004", "H 1.607 -1.703 3.288", "H 2.895 -0.154 0.343", "H -0.616 3.607 -0.608", "H 0.133 2.921 -1.899", "H 1.029 3.575 -0.685", "H -0.335 -2.260 -1.088", "H -0.537 -0.874 -1.816", "H -1.831 -1.517 -1.107", "H -2.959 -1.381 0.516", "H -1.889 1.768 0.896", "H -2.400 -0.033 -0.097"], "saddle 4": ["O 1.201 2.177 -0.487", "Si 1.301 0.738 -1.248", "O 0.915 0.779 -2.835", "O 2.858 0.265 -1.152", "O 0.334 -0.330 -0.415", "Si -1.440 0.012 0.001", "F -3.072 0.288 0.304", "F -1.474 1.044 -1.363", "F -1.339 -1.176 1.192", "N -1.947 -1.413 -1.218", "O 1.557 -1.471 1.328", "O 0.885 0.455 2.943", "O -0.891 1.289 1.059", "H 0.464 2.178 0.170", "H -0.020 0.959 -3.028", "H 3.177 -0.447 -1.726", "H -1.133 -1.904 -1.599", "H -2.528 -2.118 -0.755", "H -2.482 -1.063 -2.019", "H 1.138 -2.305 1.600", "H 1.394 -0.804 2.073", "H 0.917 -0.967 0.420", "H 0.224 0.838 2.306", "H -1.609 1.841 1.400", "H 1.569 1.134 3.048"], "intermediate 4": ["O 2.131 1.598 -0.212", "Si 1.408 0.494 -1.134", "O 0.613 1.097 -2.426", "O 2.581 -0.491 -1.690", "O 0.330 -0.430 -0.237", "Si -1.473 -0.021 0.371", "F -3.090 0.291 0.685", "F -1.191 1.503 -0.289", "F -1.559 -1.636 0.843", "N -2.026 -0.630 -1.393", "O 1.223 -2.584 0.821", "O 1.106 2.235 2.120", "O -0.886 0.496 1.897", "H 1.745 1.879 0.674", "H -0.153 1.663 -2.240", "H 2.370 -1.129 -2.388", "H -1.361 -1.278 -1.826", "H -2.920 -1.124 -1.333", "H -2.161 0.142 -2.053", "H 0.493 -2.917 1.369", "H 1.954 -2.427 1.440", "H 0.705 -1.284 0.193", "H 0.321 1.618 2.102", "H -0.888 -0.195 2.574", "H 0.730 3.129 2.134"], "saddle 5": ["O 0.756 2.565 0.085", "Si -0.203 1.652 1.043", "O 0.046 2.117 2.594", "O -1.798 1.859 0.791", "O 0.224 0.091 0.738", "Si 0.812 -0.817 -1.617", "F 1.365 -1.507 -2.991", "F 0.861 -2.116 -0.600", "F -0.826 -1.090 -1.866", "N 2.549 -0.384 -0.961", "O -1.431 -1.764 1.842", "O -2.944 -0.406 -0.125", "O 0.654 0.816 -2.004", "H 0.880 2.150 -0.799", "H 0.959 2.217 2.903", "H -2.294 1.081 0.416", "H 3.166 -1.203 -0.943", "H 2.495 -0.035 0.002", "H 3.014 0.339 -1.518", "H -1.214 -2.700 1.702", "H -1.612 -1.683 2.792", "H -0.301 -0.626 1.175", "H -2.613 -0.974 0.603", "H -0.202 1.045 -2.398", "H -2.344 -0.626 -0.862"], "the products' complex": ["O 0.859 -2.647 -0.255", "Si 0.325 -1.918 1.127", "O 1.209 -0.598 1.501", "O 0.535 -2.888 2.430", "O -1.220 -1.573 0.774", "Si 0.165 0.947 -2.018", "F -0.918 -0.211 -2.411", "F 0.900 1.706 -3.263", "F -1.040 2.107 -1.969", "N 1.522 -0.422 -2.177", "O -2.345 0.565 1.892", "O -0.792 2.770 1.188", "O 0.661 1.199 -0.469", "H 1.689 -3.145 -0.212", "H 1.144 0.121 0.828", "H 0.085 -3.745 2.449", "H 1.341 -1.237 -1.570", "H 2.455 -0.071 -1.936", "H 1.585 -0.783 -3.134", "H -3.249 0.716 1.578", "H -1.655 -0.780 1.196", "H -1.846 1.378 1.646", "H -0.284 3.133 1.932", "H 0.136 1.847 0.066", "H -1.263 3.529 0.808"], "intermediate 5": ["O 1.331 1.530 0.637", "Si 1.610 0.672 -0.729", "O 1.196 1.530 -2.051", "O 3.215 0.392 -0.928", "O 0.759 -0.716 -0.653", "Si 0.784 -2.160 0.160", "F -0.882 -2.380 -0.156", "F 1.093 -3.529 -0.680", "F 2.471 -2.026 0.485", "N -2.225 0.125 -0.060", "O 0.445 -2.194 1.800", "O -0.564 0.390 2.253", "O -1.465 2.154 -1.973", "H 0.665 1.182 1.278", "H 0.257 1.831 -2.092", "H 3.546 -0.372 -0.427", "H -1.991 0.841 -0.777", "H -1.778 0.374 0.846", "H -1.858 -0.800 -0.337", "H 1.239 -2.188 2.356", "H -3.242 0.075 0.057", "H -0.743 0.682 3.160", "H -1.662 3.049 -1.652", "H -1.916 2.091 -2.831", "H -0.286 -0.552 2.313"], "saddle 6": ["O 2.616 -0.432 -0.966", "Si 1.177 -0.656 -0.199", "O 1.630 -1.365 1.201", "O 0.272 0.650 -0.056", "O 0.315 -1.776 -1.089", "Si -1.092 -2.238 -1.683", "F -2.383 -2.146 -0.744", "F -1.374 -2.058 -3.249", "F -0.935 -3.856 -1.688", "N 1.086 3.136 -0.203", "O -1.533 0.662 1.918", "O -1.579 0.036 -1.798", "O -0.443 -1.632 2.931", "H 2.600 -0.025 -1.844", "H 0.920 -1.501 1.882", "H -0.927 0.442 -1.148", "H 1.832 3.317 0.478", "H 0.767 2.095 -0.143", "H 0.297 3.759 0.000", "H -0.858 0.718 1.183", "H -1.374 1.442 2.470", "H 1.440 3.345 -1.142", "H -1.344 0.405 -2.663", "H -0.908 -0.790 2.690", "H -0.201 -1.533 3.864"]}, "run_times": ["search by a learned potential (OrbMol-v2) plus a model of solvation (25 atoms): 653 s on 32 vCPUs (AMD EPYC).", "convergence of saddles, with the descents to their ends, by B3LYP-D4 in C-PCM water, in PySCF, 10 runs (25 atoms): 395 to 789 s each on 8 vCPUs (AMD EPYC, Intel Xeon).", "relaxation of the lowest candidates by B3LYP-D4 in C-PCM water, in PySCF, 8 runs (25 atoms): 69 to 543 s each on 8 vCPUs (AMD EPYC, Intel Xeon).", "vibrations by B3LYP-D4 in C-PCM water, in PySCF, 15 runs (12 to 25 atoms): 113 to 1,106 s each on 16 vCPUs (AMD EPYC, Intel Xeon).", "def2-TZVPD single points in PySCF, in four functionals in SMD water, and in ωB97M-V also in C-PCM and a vacuum, 22 runs (4 to 25 atoms): 14 to 1,207 s each on 4 vCPUs (AMD EPYC, Intel Xeon).", "search by a learned potential (OrbMol-v2) plus a model of solvation, 3 runs (12 to 13 atoms): 83 to 248 s each on 16 vCPUs (AMD EPYC, Intel Xeon).", "relaxation of the lowest candidates by B3LYP-D4 in C-PCM water, in PySCF, 5 runs (4 to 13 atoms): 19 to 435 s each on 4 vCPUs (AMD EPYC, Intel Xeon).", "vibrations by B3LYP-D4 in C-PCM water, in PySCF, 4 runs (4 to 13 atoms): 12 to 175 s each on 4 vCPUs (AMD EPYC).", "search by a learned potential (OrbMol-v2) plus a model of solvation, 3 runs (4 to 9 atoms): 14 to 208 s each on 4 vCPUs (AMD EPYC)."]}